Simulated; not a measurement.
{"formula": "Np2PuS6", "space_group": "Immm", "property": "band gap", "method": {"name": "HSE06, without phonons or spin–orbit coupling", "program": "dft", "known_error": "We have no test on such magnets, and in our tests on four magnetic dioxides of actinides HSE06 missed the measured gap by 0.3 eV on average."}, "notes": ["The least direct gap is taken within one spin.", "HSE06's band edges were sought on its k-mesh, at points where the ground state's bands lie at or near their edges, and where its own levels pointed to a narrower gap. So a place that symmetry doesn't fix is usually taken from those bands, and is only rough.", "HSE06 with spin–orbit coupling isn't set up here for magnets.", "Spin–orbit coupling, which is left out, splits a partly filled f shell, and may change this gap markedly.", "Coordinates of k are in the reciprocal axes of the conventional cell.", "The remaining notes are on the crystal's structure and ground state.", "A partly filled 5f shell has several states in r²SCAN, and a calculation can end in one that is up to 0.1 eV per atom above the lowest, with another gap and another ranking of the magnetic orders.", "The ground state's moments on neptunium and plutonium are the spins alone, without the orbital moments that spin–orbit coupling brings. The real moments on neptunium and plutonium, and their order, may be quite different, or they may vanish.", "r²SCAN puts the filled 5f levels of neptunium and plutonium too high and the empty ones too low, so the real gap may be much wider than r²SCAN's.", "The ground state's two gaps alone don't show whether spin–orbit coupling has inverted the bands.", "r²SCAN can choose the wrong magnetic order, or give one to a crystal that really has none."], "caution": "The crystal's structure or ground state is in some doubt; see the notes after the results.", "structure": {"cell": {"a": 4.545, "b": 6.535, "c": 13.806}, "sites": [["Np", "4i", 0, 0, 0.3334], ["Pu", "2a", 0, 0, 0], ["S", "4h", 0, 0.2454, 0.5], ["S", "8l", 0, 0.2486, 0.1664]], "relaxed_in": "r²SCAN", "starting_structure": "a calculated one from the Alexandria database"}, "values": {"band_gap_eV": 1.1, "gap_type": "indirect", "valence_top_at": "zone-boundary point k = (0, 0, 1)", "conduction_bottom_at": "zone-boundary point k = (0, 0.5, 0.5)", "least_direct_gap_eV": 1.36, "least_direct_gap_at": "near k = (0, 0, 0.53)", "band_gap_with_spin_orbit_eV": null}, "ground_state": {"method": "r²SCAN", "program": "dft", "energy_above_hull_meV_per_atom": 26, "band_gap_eV": 0.2, "band_gap_with_spin_orbit_eV": 0.34, "magnetic_order": "ferromagnetic"}, "notes_on_the_results": {"notes": ["Both edges belong to the majority spin.", "The remaining notes are on the crystal's structure and ground state.", "The gap depends on the magnetic order: on the k-points of the final runs in r²SCAN, an order with opposed spins at +1.3 meV per Np or Pu atom has a gap about 0.6 eV wider than the given order's.", "A run with spin–orbit coupling can settle in several states, so it was started both afresh and from the saved density of a run without the coupling. The start from the density gives the values with the coupling, since it ended 22 meV per Np or Pu atom below the fresh start, which had a gap of 0.07 eV. These starts can't rule out a still lower state. Each run that read the density was on the DFT code, and its time includes a repeat of the run that saved it."]}, "run_times": {"this_property": ["HSE06 single point with band energies, 2 runs (9 atoms, 48 k-points, bands at 5 k-points, spin-polarised): 2.6 to 12 min each on 16 vCPUs.", "PBEsol+U single point, 2 runs (9 atoms, 16 k-points, spin-polarised): 14 to 29 s each on 4 vCPUs (Intel Xeon).", "PBEsol+U search for the lowest filling of the orbitals (9 atoms, 16 k-points, spin-polarised, light settings): 2.0 min on 4 vCPUs (Intel Xeon).", "Together these used 4.0 vCPU-hours."]}}